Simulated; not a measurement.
{"formula": "Ca2As", "space_group": "I4/mmm", "property": "Raman spectrum", "method": {"name": "harmonic modes at Γ, from force constants by displacements in r²SCAN+rVV10", "program": "The DFT code, with our own scripts for the modes and their symmetries", "known_error": "In our tests on 8 metals, half of 23 measured Raman lines were met within 2.1%, but three were 13 to 15% off."}, "notes": ["Only a few kinds of bond are examined in naming a mode's motion, so it may also stretch others.", "The lines' areas aren't calculated.", "The k-points can move a metal's low modes far: in our tests a denser mesh raised one by half in one metal, and made a large imaginary one real in another."], "caution": "Some of these results are doubtful; see the notes after them.", "values": {"lines_allowed_by_symmetry": 4, "strongest_line_cm-1": null, "strongest_line_percent_of_area": null, "strongest_line_efficiency_1e-9_per_cm_per_sr": null, "total_efficiency_1e-9_per_cm_per_sr": null, "lines": [{"frequency_cm-1": 96, "symmetry": "Eg", "kinetic_energy_and_motion": "As 97%"}, {"frequency_cm-1": 133, "symmetry": "Eg", "kinetic_energy_and_motion": "Ca 97%; stretches Ca–As"}, {"frequency_cm-1": 165, "symmetry": "A1g", "kinetic_energy_and_motion": "As 89%"}, {"frequency_cm-1": 204, "symmetry": "A1g", "kinetic_energy_and_motion": "Ca 89%"}], "optical_modes_by_where_symmetry_allows_them": {"Raman": "2A1g + 2Eg", "infrared": "2A2u + 3Eu", "neither Raman nor infrared": "B2u"}}, "structure": {"cell": {"a": 4.529, "c": 15.754}, "sites": [["Ca", "4c", 0, 0.5, 0], ["Ca", "4e", 0, 0, 0.179], ["As", "4e", 0, 0, 0.3656]], "relaxed_in": "r²SCAN+rVV10", "starting_structure": "a calculated one from the Materials Project"}, "ground_state": {"method": "r²SCAN+rVV10", "program": "dft", "energy_above_hull_meV_per_atom": 47, "magnetic_order": "none"}, "notes_on_the_results": {"notes": ["In r²SCAN+rVV10 the crystal has no gap, so any laser would be in resonance.", "A separate calculation of its harmonic spectrum, by frozen waves, found no imaginary mode at its own wavevectors."]}, "run_times": {"this_property": ["r²SCAN+rVV10 finite-difference Γ-point phonons with their ground state (6 atoms, 512 k-points): 2.5 min on 16 vCPUs (AMD EPYC)."]}}